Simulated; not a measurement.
{"property": "adsorption energy", "adsorbate": "W(CO)6", "adsorbate_name": "hexacarbonyltungsten", "adsorbate_formula": "C6O6W", "surface": "bare Cu₂O(111)", "series": ["Adsorption of compounds of W on bare Cu₂O(111), changing the ligands", "Adsorption of W(CO)6 on bare oxides, changing the oxide"], "definition": "The energy of the slab with one adsorbate, less those of the relaxed clean slab and the free adsorbate, so that a negative one means binding. It has no zero-point, thermal or spin–orbit term.", "method": "Plane-wave PAW DFT, with a dipole correction and Gaussian smearing of 0.01 eV, extrapolated to none. r²SCAN+rVV10 relaxed the slabs at a cutoff of 570 eV with the Γ point. rev-vdW-DF2, RPBE-D3, HSE06-D3 and ωB97M-V are self-consistent single points on those structures, at 510 eV (570 for ωB97M-V). D3 is the dftd3 library's, with zero damping for RPBE and Becke–Johnson damping for HSE06. The free adsorbate is in a box, at Γ, relaxed from a conformer that the learned potential OrbMol chose. The DFT code's cutoffs are the middle of a smooth edge, and its single points have its search for lower electronic states. The slab's runs have no spin, and that with the adsorbate was tested for a magnetic state.", "slab": "The slab was cut from the bulk crystal, with 4 trilayers, of which the lowest 2 are held. Its back is bare and relaxed. Its cell has 32 O and 64 Cu, and one adsorbate on one side, which is 0.81 per nm².", "search": "The learned potential PET-MAD with D3 and another learned potential proposed poses from 240 starts and 64 further moves. DFT took a few steps in 10 trials, and went on to relax 3. The search was for the whole molecule, and didn't look for its reactions, whose products may lie much lower. Starts were put in contact, so a barrier may lie between the gas and a structure here.", "known_errors": "Against 25 measured energies of small molecules on bare MgO, TiO₂ and ZnO, r²SCAN+rVV10 passed our check. It missed them by 0.12 eV on average (20% of their mean), always binding too strongly, and changes between like cases by 0.08 eV (23%). The other methods' errors in the energies were 9% in rev-vdW-DF2, 17% in RPBE-D3, 24% in HSE06-D3 and 19% in ωB97M-V. None of those adsorbates had W, so this case counts as unchecked. In 76 adsorptions of molecules on silicon and, less often, its oxide and nitride, mostly weak ones, the mean differences from our values corrected to CCSD(T) were 8% (0.05 eV) for r²SCAN+rVV10, 10% for rev-vdW-DF2, 12% for ωB97M-V, 15% for RPBE-D3 and 17% for HSE06-D3. In 70 random cases, two searches that were at least as thorough as this one differed by over 0.05 eV in five (by up to 1.2 eV, or about 50%), and in a sixth only one of them found a minimum with the molecule whole. So a lower structure is missed in a few per cent or more. In 25 cases, 1.3 to 2 times the area moved the energy by 0.02 eV on average (1%), and 0.19 at most. In 27 cases on nine crystalline faces, a slab half as thick again moved it by 0.01 eV on average (1%) and 0.08 at most, but on rutile TiO₂(110) the thickness moved it by up to 0.3 eV (12%).", "notes": ["This is the stoichiometric face, whose singly bonded Cu have sunk sideways, 1.6 Å from their sites, and move easily. A face without them may be more stable, and wasn't tried.", "The energies here count from a higher, metastable form."], "adsorption_energy_eV": {"r²SCAN+rVV10": -1.37, "rev-vdW-DF2": -1.04, "RPBE-D3": -0.83, "HSE06-D3": -1.54, "ωB97M-V": -1.34}, "agreement": "The 5 functionals agree on the sign. They span 0.71 eV, or 52% of r²SCAN+rVV10's value.", "in_r²SCAN+rVV10": {"geometry": {"about": "A bond here is a distance within 0.4 Å of the sum of two covalent radii, or 0.3 Å with H.", "binding": "Its W is bonded to 1 Cu of the surface; 1 of its C is bonded to 1 Cu and 1 O of the surface; 1 of its O is bonded to 1 Cu of the surface; 2 of its C are each bonded to 1 Cu of the surface. Within the slab 1 Cu–O bond opened.", "bonds_to_the_surface": {"adsorbate W (which had bonds to 6 C) to surface Cu (which had bonds to 2 O)": {"ang": [2.6], "bond_index_ICOBI": [0.17]}, "adsorbate C (which had bonds to 1 O and 1 W) to surface Cu (which had bonds to 2 O)": {"ang": [1.97, 2.44], "bond_index_ICOBI": [0.32, 0.12]}, "adsorbate O (which had bonds to 1 C) to surface Cu (which had bonds to 1 O)": {"ang": [1.88], "bond_index_ICOBI": [0.29]}, "adsorbate C (which had bonds to 1 O and 1 W) to surface O (which had bonds to 3 Cu)": {"ang": [1.33], "bond_index_ICOBI": [1.15]}, "adsorbate C (which had bonds to 1 O and 1 W) to surface Cu (which had bonds to 1 O)": {"ang": [1.99], "bond_index_ICOBI": [0.36]}}, "height_of_its_lowest_C_over_the_outermost_O_ang": 0.62, "its_most_changed_bonds_free_and_adsorbed_ang": {"W–C": [[2.048, 2.338], [2.048, 2.013], [2.048, 2.082], [2.048, 2.059]], "C–O": [[1.142, 1.278], [1.142, 1.163], [1.142, 1.147], [1.142, 1.147]]}, "largest_move_in_the_slab_but_for_H_ang": {"Cu": 2.0}, "shortest_distance_to_its_periodic_images_ang": 6.08}, "parts_of_the_energy_eV": {"straining_the_slab": 3.13, "straining_the_adsorbate": 2.38, "between_its_periodic_images_without_the_slab": 0.0, "joining_the_two_in_those_shapes": -6.88}, "rVV10's_term_within_the_whole_eV": -0.64, "bader_charges_e": {"net_on_the_adsorbate's_atoms": 0.04, "at_its_closest_bonds_before_and_after": {"adsorbate W (which had bonds to 6 C)": [1.63, 1.57], "adsorbate O (which had bonds to 1 C)": [-1.17, -1.19], "surface O (which had bonds to 3 Cu)": [-1.08, -1.2], "surface Cu (which had bonds to 1 O)": [0.32, 0.61]}}, "dipole_of_the_free_adsorbate_debye": 0.0, "shift_of_the_vacuum_level_on_adsorption_eV": -0.18, "other_relaxed_structures": [{"binding": "Its W is bonded to 1 Cu of the surface; 1 of its O is bonded to 1 Cu of the surface; 1 of its C is bonded to 1 Cu and 1 O of the surface; 2 of its C are each bonded to 1 Cu of the surface. Within the slab 1 Cu–O bond opened.", "closest_bonds": ["adsorbate W (which had bonds to 6 C) to surface Cu (which had bonds to 2 O), 2.59 Å", "adsorbate O (which had bonds to 1 C) to surface Cu (which had bonds to 1 O), 1.88 Å"], "energy_from_the_same_zero_eV": -1.35}, {"binding": "2 of its O are each bonded to 1 Cu of the surface.", "closest_bonds": ["adsorbate O (which had bonds to 1 C) to surface Cu (which had bonds to 1 O), 1.98 Å", "adsorbate O (which had bonds to 1 C) to surface Cu (which had bonds to 1 O), 2.04 Å"], "energy_from_the_same_zero_eV": -0.99}], "structure": {"about": "In Å, from the slab's nearest atom, with z along the outward normal.", "cell_ang": [[11.965, 0.0, 0.0], [-5.982, 10.362, 0.0], [0.0, 0.0, 30.0]], "adsorbate": ["W -1.79 1.29 2.27", "C -0.22 0.92 3.52", "O 0.63 0.72 4.26", "C -1.38 3.29 2.48", "O -1.15 4.39 2.71", "C -2.83 1.29 4.00", "O -3.41 1.32 4.98", "C 0.04 1.03 0.85", "O 1.19 1.57 1.05", "C -2.16 -0.72 2.17", "O -2.36 -1.85 2.22", "C -3.72 1.86 1.71", "O -4.79 2.28 1.83"], "nearest_atoms_of_the_slab": ["O 0.00 0.00 0.00", "Cu 2.23 1.70 -0.51", "Cu -0.96 2.59 0.19", "Cu -3.11 1.45 -0.14", "Cu 1.52 -0.83 -0.67", "Cu -1.58 -0.74 -0.65", "Cu -6.36 1.36 -0.46", "Cu -5.20 4.20 -0.49", "O -6.03 -0.21 0.36", "Cu -3.17 -3.55 -0.32", "O -3.05 -1.80 -0.89", "O -6.64 3.13 -0.89", "O -3.79 5.11 0.11", "Cu -2.21 4.60 -0.64", "Cu 1.12 4.75 -0.41", "Cu -4.59 -0.98 -0.34", "O -0.48 4.01 -0.92", "O 2.74 1.80 -2.27", "O -3.33 1.71 -2.01", "O -3.33 -5.18 0.43"]}}, "orbital_levels_from_the_vacuum_eV": {"about": "A thin slab's edges differ from a thick crystal's, and may be those of either face. An empty level within 1.2 eV of the vacuum is left out.", "r²SCAN+rVV10": {"clean_slab_over_the_whole_zone": {"highest_filled": -5.16, "lowest_empty": -4.29}, "free_adsorbate": {"highest_filled": -6.6, "lowest_empty": -2.74}, "with_the_adsorbate_on_the_mesh": {"highest_filled": -5.01, "lowest_empty": -4.07, "shares_of_those_on_the_adsorbate": [0.01, 0.01]}}, "HSE06": {"clean_slab_over_the_whole_zone": {"highest_filled": -5.8, "lowest_empty": -3.76}, "free_adsorbate": {"highest_filled": -6.92, "lowest_empty": -2.38}, "with_the_adsorbate_on_the_mesh": {"highest_filled": -5.54, "lowest_empty": -3.45, "shares_of_those_on_the_adsorbate": [0.01, 0.03]}}}, "runs_below": "They are those on the slab with its adsorbate, and any that ran out of memory. The references' had like inputs, and are left out with their warnings. The first steps were stopped after six on purpose, which the DFT code can call a failure.", "run_times": ["relaxations with a learned potential, and not DFT (109 atoms): 52 s on one shared H100.", "search for poses with the learned potential PET-MAD-S 1.6.0 and D3 (109 atoms): 1,944 s on 16 vCPUs (AMD EPYC).", "r²SCAN+rVV10 first steps from several poses in the DFT code, 3 runs (109 atoms): 656 to 1,263 s each on 8 vCPUs (Intel Xeon).", "r²SCAN+rVV10 relaxation, 3 runs (109 atoms): 129 to 420 s each on 8 vCPUs (AMD EPYC, Intel Xeon).", "r²SCAN+rVV10 single point, 3 runs (109 atoms): 244 to 698 s each on 8 vCPUs (AMD EPYC, Intel Xeon).", "rev-vdW-DF2 and RPBE single points (109 atoms): 73 s on 8 vCPUs (AMD EPYC).", "HSE06 single point (109 atoms): 1,871 s on 8 vCPUs (Intel Xeon).", "run in the DFT code that needed more memory: 1,447 s on 8 vCPUs (AMD EPYC).", "ωB97M-V single point (109 atoms): 978 s on 16 vCPUs (AMD EPYC)."]}